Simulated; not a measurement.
{"formula": "Cu2ZrTe3", "space_group": "C2/m", "property": "Seebeck coefficient against doping and temperature", "of": {"carriers": "electrons"}, "method": {"name": "Boltzmann equation at a constant relaxation time, on r²SCAN's bands with spin–orbit coupling and without rVV10", "program": "The DFT code and BoltzTraP2 26.3.1", "known_error": "In our tests on six undoped semimetals at 300 K, it had the wrong sign in four, and missed the measured coefficients by 9 to 177 μV/K. In later tests with the DFT code on ScAs and WSi₂, whose bands overlap by over 1 eV, it had the right signs, and missed their small coefficients by up to 7 μV/K. In our tests on 18 doped crystals with gaps under 1 eV in r²SCAN, it missed 76 measured coefficients by 24 μV/K in the median, and nine in ten by under 100. Our checks add no k-points between the lines that a note describes, so a value can occasionally be off by several times what they show, above all where many bands cross near an edge, as in a supercell."}, "notes": ["Each mass is that of one parabolic band with as many electrons and the same conductivity or Seebeck coefficient. Those are of the electrons alone, and count the undoped crystal's own among them.", "The values without an axis are for grains of all orientations side by side. In so low a symmetry the axes are the conductivity's principal ones, which are found anew at each doping and temperature.", "While one sign of carrier conducts, the coefficient depends on how the relaxation time changes with energy, and not on its length. The second set of values has scattering in proportion to the density of states, which in doped crystals missed measurements by more, nearly always falling short, and sometimes had the wrong sign. Among undoped semimetals it had the measured sign in CoSi, NbP, NbAs, TaAs and ScAs, but on r²SCAN's bands not in Fe₂VAl.", "Doping only moves the Fermi level in the static crystal's bands, which is crude at 10²¹ per cm³. Phonon drag and polarons are left out, and whether the crystal can be so doped or so heated isn't calculated.", "The remaining notes are on the crystal's structure and ground state.", "r²SCAN+rVV10 puts Cu's and Ag's filled d levels too high, so such a compound's gap is typically 0.6 to 1.1 eV too narrow, and can close."], "caution": "Some of these results are doubtful; see the notes after them.", "values": {"net_doping_per_cm3": [1e+18, 1e+19, 1e+20, 1e+21], "seebeck_coefficient_microvolt_per_K": {"300 K": [-7, -19, -85, -16], "600 K": [-9, -17, -79, -42], "900 K": [-11, -16, -58, -68]}, "seebeck_coefficient_with_scattering_by_density_of_states_microvolt_per_K": {"300 K": [64, 62, -11, 20], "600 K": [42, 41, 15, 5], "900 K": [26, 25, 15, -4]}, "seebeck_coefficient_by_axis_microvolt_per_K": {"best conducting": {"300 K": [-13, -26, -88, -12], "600 K": [-20, -28, -87, -33], "900 K": [-27, -31, -69, -54]}, "second": {"300 K": [17, -28, -98, -18], "600 K": [5, -11, -88, -55], "900 K": [11, 4, -54, -88]}, "third": {"300 K": [8, 31, -36, -51], "600 K": [41, 44, -2, -99], "900 K": [52, 50, 11, -132]}}, "conductivity_over_relaxation_time_1e18_per_ohm_m_s": {"300 K": [4.0, 4.0, 5.9, 33], "600 K": [6.8, 6.8, 8.0, 32], "900 K": [9.8, 9.8, 11, 31]}, "conductivity_over_relaxation_time_by_axis_1e18_per_ohm_m_s": {"best conducting": {"300 K": [8.9, 9.0, 14, 79], "600 K": [15, 15, 18, 75], "900 K": [21, 21, 24, 69]}, "second": {"300 K": [1.6, 1.6, 2.7, 13], "600 K": [2.9, 2.9, 3.6, 14], "900 K": [4.5, 4.4, 4.7, 14]}, "third": {"300 K": [1.5, 1.5, 1.5, 7.8], "600 K": [2.5, 2.5, 2.3, 8.8], "900 K": [3.7, 3.7, 3.4, 9.7]}}, "undoped_seebeck_coefficient_microvolt_per_K": {"300 K": -5, "600 K": -8, "900 K": -10}, "undoped_seebeck_coefficient_with_scattering_by_density_of_states_microvolt_per_K": {"300 K": 64, "600 K": 42, "900 K": 26}, "undoped_seebeck_coefficient_by_axis_microvolt_per_K": {"best conducting": {"300 K": -12, "600 K": -19, "900 K": -26}, "second": {"300 K": 22, "600 K": 7, "900 K": 12}, "third": {"300 K": 5, "600 K": 41, "900 K": 52}}, "undoped_conductivity_over_relaxation_time_1e18_per_ohm_m_s": {"300 K": 4.0, "600 K": 6.8, "900 K": 9.8}, "undoped_conductivity_over_relaxation_time_by_axis_1e18_per_ohm_m_s": {"best conducting": {"300 K": 8.9, "600 K": 15, "900 K": 21}, "second": {"300 K": 1.6, "600 K": 2.9, "900 K": 4.5}, "third": {"300 K": 1.5, "600 K": 2.5, "900 K": 3.7}}, "undoped_carriers_of_each_sign_per_cm3": {"300 K": 3.1e+19, "600 K": 5.9e+19, "900 K": 1e+20}, "fermi_level_above_the_conduction_band_bottom_eV": {"300 K": [0.0, 0.0, 0.05, 0.31], "600 K": [-0.02, -0.02, 0.03, 0.3], "900 K": [-0.03, -0.03, 0.02, 0.28]}, "conductivity_mass_in_electron_masses": {"300 K": [0.64, 0.64, 0.61, 0.85], "600 K": [0.62, 0.62, 0.62, 0.87], "900 K": [0.67, 0.67, 0.68, 0.92]}, "seebeck_mass_in_electron_masses": {"300 K": [1.3, 1.3, 1.2, 0.52], "600 K": [1.1, 1.1, 1.0, 0.71], "900 K": [0.96, 0.96, 0.94, 0.81]}, "highest_power_factor_over_relaxation_time_1e10_W_per_m_K2_s": {"300 K": 6.7, "600 K": 12, "900 K": 16}, "doping_at_that_power_factor_per_cm3": {"300 K": 2e+20, "600 K": 3e+20, "900 K": 5e+20}, "seebeck_coefficient_at_that_power_factor_microvolt_per_K": {"300 K": -77, "600 K": -92, "900 K": -88}, "overlap_of_these_bands_eV": 0.07}, "structure": {"cell": {"a": 20.375, "b": 4.062, "c": 7.289, "beta": 98.83}, "sites": [["Cu", "4i", 0.0487, 0, 0.1482], ["Cu", "4i", 0.2857, 0, 0.576], ["Zr", "4i", 0.3539, 0, 0.9493], ["Te", "4i", 0.079, 0, 0.8171], ["Te", "4i", 0.2499, 0, 0.2204], ["Te", "4i", 0.4154, 0, 0.6372]], "relaxed_in": "r²SCAN+rVV10", "starting_structure": "a calculated one from the Materials Project"}, "ground_state": {"method": "r²SCAN+rVV10", "program": "dft", "energy_above_hull_meV_per_atom": 0, "magnetic_order": "none"}, "notes_on_the_results": {"notes": ["The undoped crystal's own electrons and holes change the coefficient by 10 μV/K or more up to 10²⁰ per cm³ at 300 K, up to 10²⁰ at 600 K and up to 10²⁰ at 900 K, and the second set's often at heavier doping and lower temperature too. Those values hang on the overlap, and on giving electrons and holes the same relaxation time. r²SCAN can close a real gap. HSE06 gives these bands a gap of 0.19 eV.", "The bands have an overlap of 0.07 eV, against a gap or overlap of under 0.05 eV without spin–orbit coupling. A narrow gap or an overlap can change much with the method, and these results with it.", "Within 0.3 eV of their bottom, the conduction bands have minima at the zone-boundary point k = (0, 0, 0.5) (one valley). Here k is in the reciprocal axes of the conventional cell. Valleys with a barrier of under 15 meV between them count as one. Where two bands cross, the interpolation can make the crossing look like a valley.", "The sums count the calculated bands' states within 1.2 eV of the band edges, with BoltzTraP2's limit on the Fermi function's argument (fd._FD_XMAX) set to 60. For the second set, our script finds the mean squared velocity at each energy in bins of 0.005 meV, on up to eight randomly shifted k-meshes.", "BoltzTraP2 interpolated the bands from 1,131 k-points that symmetry leaves distinct, and misses further points near the edges by about 1 meV. The crystal's lattice planes lie up to 10.1 Å apart, so each k-point near a band edge was put on a line of 12 across the zone, at right angles to those planes. As a check, the sums were repeated with lines of half as many, and with a Fourier series that is smoother from one line to the next, and on a coarser mesh of the interpolated bands, each time with other random shifts. That changes the given tables of Seebeck coefficients and conductivities by 1% or less, with a coefficient's size taken as at least 86 μV/K and at most 500.", "If the real crystal has a gap, even HSE06 may leave it too narrow or closed, since the structure was relaxed without one, which can move the bonds that set it.", "The undoped values hang on the overlap, and the coefficient above all on the assumption that electrons and holes have the same relaxation time. At 300, 600 and 900 K the two sets disagree even in its sign, so the bands alone don't settle it.", "The highest power factor is sought among the dopings of 10¹⁷ to 10²¹ per cm³ that give the coefficient the carriers' own sign, and leave the Fermi level within 0.5 eV of the overlap. At 300, 600 and 900 K its coefficient is under 100 μV/K in size, so the carriers' own conduction of heat would leave a poor thermoelectric."]}, "run_times": {"this_property": ["r²SCAN single point (12 atoms, 36 k-points): 10 s on 4 vCPUs (AMD EPYC).", "r²SCAN single point (12 atoms, 360 k-points): 16 s on 16 vCPUs (AMD EPYC).", "r²SCAN single point with band energies, 3 runs (12 atoms, 160 k-points): from 10 s (bands at 21 k-points) to 22 s (bands at 233 k-points) on 16 vCPUs (AMD EPYC), summing to 43 s.", "r²SCAN+SOC single point with band energies, 6 runs (12 atoms, 200 k-points): from 58 s (bands at 40 k-points) to 80 s (bands at 112 k-points) on 16 vCPUs (AMD EPYC), summing to 7.5 min.", "r²SCAN+SOC single point with band energies, 3 runs (12 atoms, 200 k-points): from 3.3 min (bands at 184 k-points) to 11 min (bands at 183 k-points) on 16 vCPUs (Intel Xeon), summing to 18 min.", "BoltzTraP2, band interpolation and Boltzmann transport, 4 runs (12 atoms, 10 bands): from 27 s to 90 s (both of those: 1,131 irreducible k-points) on 4 vCPUs (AMD EPYC), summing to 3.6 min.", "BoltzTraP2, band interpolation and search for valleys (12 atoms, 10 bands, 587 irreducible k-points): 23 s on 4 vCPUs (AMD EPYC).", "Together these used 7.3 vCPU-hours."]}}